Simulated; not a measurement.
{"formula": "BaPdAl3", "space_group": "I4mm", "property": "relaxed structure and formation energy", "method": {"name": "r²SCAN", "program": "dft", "known_error": "On alloys and other crystals with few anions or none in our tests, it missed measured formation enthalpies by 0.05 eV per atom and volumes by 1.5% on average. Its competing phases and elements may have used any of our builds. Put on one zero, their energies agreed within 0.13 meV per atom in nine of ten, but about one magnetic run in fifty ended in another state."}, "notes": ["A learned potential took the relaxation's first steps, and DFT finished it. No distortion of lower symmetry was looked for, except any that an order of spins or orbitals brings, so the crystal may be unstable against one.", "The hull is built from a list of measured and predicted phases of these elements, in the same method. Most of those were relaxed by a learned potential and then loosely by DFT, which in a few left the potential's cell as it was.", "In our tests the cohesive energies of 22 transition metals missed by 0.4 eV per atom on average, and a compound carries its elements' errors in proportion.", "The states at the Fermi level are averaged over about 0.1 eV.", "A label such as Al1 counts that element's sites, in the structure's order.", "The formation energy is relative to bcc Ba, fcc Pd (ferromagnetic in r²SCAN, unlike the real metal; the moments lower that metal by about 10 meV per Pd atom) and fcc Al.", "Our list of phases has no other structure of this formula, so none was compared."], "values": {"formation_energy_eV_per_atom": -0.493, "energy_above_hull_meV_per_atom": 76, "cohesive_energy_eV_per_atom": 3.88, "band_gap_eV": 0.0, "states_at_fermi_level_per_eV_per_atom": 0.45, "unenhanced_sommerfeld_coefficient_mJ_per_K2_per_mol_of_atoms": 1.07, "density_g_per_cm3": 4.81, "volume_Å3_per_atom": 22.43, "magnetic_order": "none", "dimensions_of_bonding": 3, "is_polar": true, "nearest_neighbours_Å": {"Pd–Al": 2.58, "Ba–Al": 3.38}, "neighbours": {"Ba": "12 Al (4 at 3.38, 4 at 3.58 and 4 at 3.62 Å) and 4 Pd at 3.49 Å", "Pd": "5 Al (4 at 2.58 and 1 at 2.73 Å) and 4 Ba at 3.49 Å", "Al1": "1 Pd at 2.73 Å, 4 Al at 2.75 Å and 4 Ba at 3.38 Å", "Al2": "2 Pd at 2.58 Å, 6 Al (2 at 2.75 and 4 at 3.15 Å) and 4 Ba (2 at 3.58 and 2 at 3.62 Å) [distorted cuboctahedron]"}, "lowest_mixture_of_other_formulas": [{"formula": "BaPd2Al5", "space_group": "Immm", "share_of_atoms": 0.551, "formation_energy_eV_per_atom": -0.636, "structure_is_from": "OQMD"}, {"formula": "BaPdAl2", "space_group": "Cmcm", "share_of_atoms": 0.249, "formation_energy_eV_per_atom": -0.642, "structure_is_by_analogy": true}, {"formula": "Ba21Al40", "space_group": "P31m", "share_of_atoms": 0.2, "formation_energy_eV_per_atom": -0.298, "structure_is_from": "the Materials Project"}], "energy_above_that_mixture_meV_per_atom": 76}, "structure": {"cell": {"a": 4.456, "c": 11.301}, "sites": [["Ba", "2a", 0, 0, 0], ["Pd", "2a", 0, 0, 0.3677], ["Al", "2a", 0, 0, 0.6091], ["Al", "4b", 0, 0.5, 0.2524]], "relaxed_in": "r²SCAN", "before_relaxation": {"source": "a calculated one from the Alexandria database", "space_group": "I4mm", "cell": {"a": 4.493, "c": 11.242}, "sites": [["Ba", "2a", 0, 0, 0], ["Pd", "2a", 0, 0, 0.3672], ["Al", "2a", 0, 0, 0.6071], ["Al", "4b", 0, 0.5, 0.2523]]}}, "notes_on_the_results": {"notes": ["No moments survive from a start with parallel spins."]}, "run_times": {"relaxation_and_ground_state": ["The learned potential PET-MAD, first guess at the structure, which DFT may not use (5 atoms): 11 s on 4 vCPUs (AMD EPYC).", "r²SCAN single point, 4 runs (5 atoms): from 8 s (288 k-points, light settings) to 15 s (75 k-points, spin-polarised) on 4 vCPUs, summing to 47 s.", "r²SCAN relaxation (5 atoms, 400 k-points, 5 steps): 18 s on 4 vCPUs (AMD EPYC).", "r²SCAN relaxation (5 atoms, 864 k-points, 4 steps): 7 s on 16 vCPUs (AMD EPYC).", "r²SCAN single point with band energies (5 atoms, 400 k-points, bands at 184 k-points): 17 s on 4 vCPUs (AMD EPYC).", "Together these used 8.1 vCPU-minutes."]}}